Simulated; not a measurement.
{"material": "amorphous SiO₂/largely crystalline HfO₂ with an oxide layer of 75% Sn and 25% Tc", "family": "dipole layers between amorphous silica and largely crystalline hafnia", "design": {"dopant": "Tc", "codopant": "Sn", "share": 75}, "added_cations_1e14_per_cm2": {"Sn": 5.44, "Tc": 1.81}, "method": "Learned potentials made this structure. NEP89 quenched the two films, and PET-MAD relaxed them, and then, with every mass set to 25 u, melted the middle of the stack at 5000 K, held it at 3200 K for 4.5 ps, cooled it to 1400 K in 9 ps and then to 100 K, and relaxed it. r²SCAN at 500 eV (PAW, Γ point, dipole correction) then relaxed it for up to 12 steps, towards 0.12 eV/Å. Atoms tagged 0 stayed where the potentials put them, and those tagged 2 moved as one body. The undoped stacks' and crystalline oxides' values were calculated beforehand in the DFT code, with the same PAW files. A threshold shift is the vacuum step of a blank, which is the same stack with a layer of HfO₂, less this stack's. In trials with Tc alone, no chain of bonds joined the silica to the hafnia in 8 of 11 cells. The shift of such a cell is that of two separate faces with the oxide between them, and not of a bonded gate stack.", "check_against_measurements": "This method missed its check: for six elements, differences between mean shifts were 0.32 V off, where 0.25 was allowed and predicting no change gives 0.44. That supports a large change's direction, and not its size. The other quantities are unchecked. No measured shift was compared for Sn. No measured shift was compared for Tc.", "limits": "There is no silicon channel, gate metal or fixed charge, and the layer was put at the interface by hand. The potentials have no explicit long-range electrostatics. PET-MAD's energies favour large dipoles more than r²SCAN's do, so it probably exaggerates differences between layers. The slab's free faces can set its gap. The melt's height is fixed by an assumed volume for each oxide, which the added thickness mostly repeats.", "note": "This is one small glass. Its step scatters from glass to glass by 0.6 to 1.2 V, depending on the layer, so only the mean of many is a prediction. A state's shares are as the DFT code divides it among the atoms, and another division would give other shares.", "zero_of_the_shifts": "The blank only adds HfO₂ to HfO₂, which should shift nothing, yet its vacuum step lies 0.26 ± 0.05 V from that of the stack with no layer, for an unknown cause. So the zero of these shifts is unsure by about that much, and those from the blank were mostly more negative than the measured ones.", "threshold_shift_of_all_cells_V": {"mean": 0.016, "standard_error": 0.079, "cells": 110, "mean_from_the_stack_with_no_layer": 0.303}, "r2SCAN": {"vacuum_step_hafnia_less_silica_eV": -2.066, "slab_gap_eV": 2.548, "highest_filled_state_shares": {"Si": 0.0, "O": 0.95, "Hf": 0.03, "Sn": 0.01, "Tc": 0.0}, "lowest_empty_state_shares": {"Si": 0.0, "O": 0.5, "Hf": 0.01, "Sn": 0.02, "Tc": 0.46}, "threshold_shift_V": 0.234, "largest_force_left_eV_per_angstrom": 0.089, "dopants": {"Sn": {"effective_coordination_number": 4.96, "oxygen_bond_angstrom": 2.021, "share_of_its_oxygens_on_Si": 0.44, "share_of_its_oxygens_on_Hf": 0.44}, "Tc": {"effective_coordination_number": 3.85, "oxygen_bond_angstrom": 1.709, "share_of_its_oxygens_on_Si": 0.0, "share_of_its_oxygens_on_Hf": 0.25}}, "Si_O_Si_bridges": 42, "oxygens_on_one_Si": 12, "O_O_bonds": 0}, "structure_from_the_learned_potentials": {"cell_angstrom": [10.5, 10.5, 30.0], "elements": "Si O O O O Si O Si O O O O O O O O Si O O O O Si Si O Si Si Si Si O O O O O O O O O Si O O O Si Si O O O Si O Si Si Si Si O O Si O O O O O O O Si Si O O Si Si O Si O O Hf O O O Hf O O Hf O Hf Hf Hf O O O Hf Hf Hf O O O O O O O O O O O Hf O Hf Hf O O O Hf Hf O Hf O Hf O O O O O Hf Hf O O O O O Hf O O O O Hf Hf O Hf O O O O O O O Hf Hf Sn O O O Sn Tc O O O O Tc O Sn Sn O O O O O O O O O Sn O Sn O", "tags": "111110011001101000000000011101110111111111001001100110110110101100000001212111111121211212121212122122221121111111212222212221112212211122221222111111111111111111111111111", "positions_angstrom": [[1.391, 9.507, 11.383], [5.887, 3.258, 10.766], [8.157, 10.407, 12.929], [1.752, 8.01, 10.963], [3.98, 0.167, 10.18], [8.188, 0.898, 6.77], [1.486, 5.811, 5.121], [3.462, 0.887, 11.509], [2.306, 4.677, 12.262], [5.612, 6.841, 7.118], [10.018, 4.666, 8.38], [8.378, 3.582, 10.001], [8.791, 7.971, 19.35], [2.063, 1.444, 7.741], [8.638, 9.115, 10.476], [3.98, 1.221, 5.792], [5.26, 0.381, 6.363], [0.76, 6.857, 7.436], [5.217, 0.581, 7.964], [10.128, 4.132, 5.874], [8.543, 2.496, 7.097], [6.962, 6.324, 7.916], [1.515, 7.2, 6.03], [6.756, 0.891, 5.958], [4.861, 9.972, 9.072], [1.686, 3.216, 11.988], [9.687, 2.655, 10.312], [8.468, 1.492, 12.818], [9.312, 0.175, 5.796], [2.661, 2.246, 11.128], [7.217, 5.298, 11.76], [0.744, 9.338, 17.42], [3.102, 7.544, 6.244], [0.014, 9.508, 12.233], [3.656, 2.803, 17.511], [2.53, 10.292, 12.266], [6.236, 9.417, 9.716], [10.413, 3.713, 17.004], [1.306, 10.393, 10.025], [10.365, 1.812, 9.094], [6.564, 5.422, 9.23], [5.658, 2.667, 12.28], [1.259, 4.335, 5.834], [4.125, 8.691, 8.379], [1.469, 5.665, 9.742], [7.865, 5.227, 7.051], [2.407, 1.551, 6.111], [8.505, 7.9, 12.9], [9.262, 6.839, 13.876], [0.943, 5.465, 8.258], [9.067, 4.085, 7.129], [7.722, 9.166, 9.124], [9.386, 2.188, 13.96], [0.387, 9.993, 7.66], [8.92, 9.24, 12.083], [7.109, 2.332, 12.912], [1.448, 0.438, 5.415], [9.154, 1.544, 11.361], [0.45, 0.71, 15.373], [7.754, 7.709, 8.349], [0.313, 3.486, 11.142], [8.077, 10.421, 8.115], [7.02, 4.402, 10.417], [0.4, 2.114, 14.576], [0.643, 8.482, 5.478], [5.111, 9.277, 6.039], [0.287, 9.986, 6.037], [4.492, 8.036, 6.922], [2.027, 2.975, 5.377], [0.948, 0.635, 8.661], [1.867, 4.512, 7.338], [10.306, 6.044, 12.943], [8.553, 9.728, 23.34], [8.853, 2.673, 21.199], [4.672, 9.721, 24.827], [6.015, 2.676, 20.212], [10.139, 0.988, 20.71], [8.658, 9.631, 17.378], [0.788, 9.588, 20.419], [2.342, 6.242, 19.215], [8.657, 0.982, 19.285], [7.575, 9.67, 19.467], [0.718, 0.967, 24.437], [2.127, 9.757, 18.859], [7.438, 0.979, 23.057], [5.698, 5.1, 18.898], [3.745, 2.728, 21.346], [5.97, 0.974, 24.451], [7.346, 6.327, 19.574], [3.31, 6.212, 23.346], [3.646, 9.708, 21.285], [1.863, 9.714, 24.865], [6.811, 3.462, 17.237], [4.672, 6.216, 24.828], [8.803, 6.221, 21.19], [1.864, 6.212, 24.865], [0.828, 1.096, 18.685], [7.117, 6.228, 24.879], [1.867, 2.713, 24.864], [8.83, 9.746, 21.184], [4.722, 4.472, 22.863], [0.72, 7.965, 24.442], [4.718, 0.969, 22.865], [0.719, 4.465, 24.441], [4.798, 4.507, 20.747], [6.236, 0.612, 18.267], [4.675, 2.724, 24.82], [3.501, 7.925, 15.689], [7.578, 2.724, 18.972], [10.259, 7.773, 20.722], [9.35, 2.477, 17.313], [4.726, 1.006, 20.807], [3.268, 5.871, 17.535], [10.072, 4.378, 20.746], [9.965, 0.979, 22.854], [3.568, 6.33, 21.099], [9.97, 7.973, 22.858], [4.722, 7.964, 22.868], [9.922, 9.728, 24.812], [5.969, 4.474, 24.453], [8.555, 6.228, 23.346], [0.568, 7.159, 18.66], [7.44, 7.976, 23.06], [7.118, 2.726, 24.873], [7.115, 9.726, 24.87], [6.226, 8.058, 19.279], [4.788, 8.041, 20.75], [9.764, 7.475, 15.285], [2.191, 0.964, 23.049], [9.924, 6.223, 24.819], [6.127, 10.035, 20.79], [8.553, 2.729, 23.342], [3.308, 9.715, 23.348], [0.838, 5.999, 20.821], [9.686, 7.811, 17.276], [3.595, 10.202, 17.239], [9.967, 4.476, 22.857], [2.196, 7.963, 23.056], [7.44, 4.481, 23.062], [2.192, 4.464, 23.051], [0.851, 2.728, 20.653], [9.926, 2.724, 24.814], [5.971, 7.972, 24.455], [3.308, 2.716, 23.343], [2.238, 2.686, 19.022], [2.144, 7.32, 13.39], [7.836, 6.702, 17.486], [4.752, 1.339, 12.368], [4.632, 4.485, 17.232], [3.442, 6.856, 14.412], [4.983, 6.928, 13.449], [5.762, 5.252, 15.638], [3.206, 0.938, 19.466], [3.093, 4.381, 19.671], [5.233, 0.125, 16.825], [3.129, 5.308, 14.976], [6.23, 5.375, 13.47], [1.282, 6.229, 11.617], [5.062, 3.833, 13.232], [6.065, 6.209, 21.108], [5.941, 9.238, 16.214], [9.607, 5.036, 16.598], [0.747, 3.253, 15.698], [8.518, 4.477, 19.323], [0.814, 4.053, 18.325], [1.419, 2.373, 13.359], [5.293, 1.267, 15.604], [10.09, 0.53, 17.148], [8.008, 5.773, 14.391], [7.648, 5.1, 16.368], [3.236, 8.106, 19.276]]}, "structure_after_r2SCAN": {"cell_angstrom": [10.5, 10.5, 30.0], "elements": "Si O O O O Si O Si O O O O O O O O Si O O O O Si Si O Si Si Si Si O O O O O O O O O Si O O O Si Si O O O Si O Si Si Si Si O O Si O O O O O O O Si Si O O Si Si O Si O O Hf O O O Hf O O Hf O Hf Hf Hf O O O Hf Hf Hf O O O O O O O O O O O Hf O Hf Hf O O O Hf Hf O Hf O Hf O O O O O Hf Hf O O O O O Hf O O O O Hf Hf O Hf O O O O O O O Hf Hf Sn O O O Sn Tc O O O O Tc O Sn Sn O O O O O O O O O Sn O Sn O", "tags": "111110011001101000000000011101110111111111001001100110110110101100000001212111111121211212121212122122221121111111212222212221112212211122221222111111111111111111111111111", "positions_angstrom": [[1.497, 9.544, 11.368], [5.958, 3.26, 10.775], [8.299, 10.429, 12.943], [2.005, 8.095, 10.924], [4.01, 0.138, 10.208], [8.188, 0.898, 6.77], [1.486, 5.811, 5.121], [3.528, 0.941, 11.493], [2.448, 4.692, 12.154], [5.612, 6.841, 7.118], [10.018, 4.666, 8.38], [8.41, 3.564, 9.977], [9.39, 7.758, 19.156], [2.063, 1.444, 7.741], [8.645, 9.139, 10.48], [3.98, 1.221, 5.792], [5.26, 0.381, 6.363], [0.76, 6.857, 7.436], [5.217, 0.581, 7.964], [10.128, 4.132, 5.874], [8.543, 2.496, 7.097], [6.962, 6.324, 7.916], [1.515, 7.2, 6.03], [6.756, 0.891, 5.958], [4.861, 9.972, 9.072], [1.788, 3.262, 11.817], [9.742, 2.676, 10.276], [8.592, 1.52, 12.845], [9.312, 0.175, 5.796], [2.792, 2.296, 10.993], [7.32, 5.322, 11.714], [1.241, 9.188, 17.172], [3.102, 7.544, 6.244], [0.106, 9.421, 12.182], [4.194, 2.575, 17.335], [2.564, 10.391, 12.275], [6.242, 9.417, 9.708], [10.913, 3.544, 16.883], [1.333, 10.432, 10.028], [10.341, 1.788, 9.057], [6.577, 5.419, 9.227], [5.756, 2.684, 12.291], [1.259, 4.335, 5.834], [4.125, 8.691, 8.379], [1.551, 5.713, 9.692], [7.865, 5.227, 7.051], [2.407, 1.551, 6.111], [8.59, 7.91, 12.918], [9.483, 6.822, 13.732], [0.943, 5.465, 8.258], [9.067, 4.085, 7.129], [7.726, 9.169, 9.121], [9.521, 2.199, 14.01], [0.387, 9.993, 7.66], [8.998, 9.24, 12.07], [7.219, 2.345, 12.917], [1.448, 0.438, 5.415], [9.297, 1.608, 11.406], [0.663, 0.544, 15.097], [7.754, 7.709, 8.349], [0.423, 3.536, 10.98], [8.077, 10.421, 8.115], [7.074, 4.404, 10.393], [0.607, 2.014, 14.425], [0.643, 8.482, 5.478], [5.111, 9.277, 6.039], [0.287, 9.986, 6.037], [4.492, 8.036, 6.922], [2.027, 2.975, 5.377], [0.948, 0.635, 8.661], [1.867, 4.512, 7.338], [10.447, 6.102, 12.681], [9.2, 9.522, 23.136], [9.456, 2.476, 20.97], [5.319, 9.515, 24.622], [6.591, 2.464, 19.993], [10.749, 0.767, 20.508], [9.158, 9.431, 17.213], [1.388, 9.404, 20.183], [2.949, 6.07, 19.011], [9.25, 0.76, 19.095], [8.168, 9.454, 19.267], [1.365, 0.761, 24.233], [2.688, 9.547, 18.581], [8.085, 0.773, 22.853], [6.27, 4.909, 18.744], [4.336, 2.517, 21.132], [6.617, 0.768, 24.246], [7.939, 6.12, 19.412], [3.957, 6.006, 23.142], [4.265, 9.5, 21.097], [2.51, 9.508, 24.66], [7.356, 3.281, 17.075], [5.32, 6.01, 24.624], [9.434, 6.02, 20.993], [2.512, 6.006, 24.66], [1.399, 0.916, 18.434], [7.765, 6.022, 24.674], [2.515, 2.507, 24.66], [9.453, 9.524, 20.981], [5.37, 4.266, 22.658], [1.368, 7.759, 24.237], [5.366, 0.763, 22.661], [1.367, 4.259, 24.236], [5.392, 4.294, 20.553], [6.784, 0.374, 18.028], [5.322, 2.518, 24.615], [3.563, 7.84, 15.727], [8.198, 2.534, 18.81], [10.87, 7.583, 20.516], [9.848, 2.313, 17.216], [5.304, 0.794, 20.596], [3.88, 5.658, 17.354], [10.695, 4.182, 20.527], [10.612, 0.773, 22.649], [4.178, 6.134, 20.884], [10.617, 7.767, 22.653], [5.37, 7.758, 22.664], [10.57, 9.522, 24.607], [6.616, 4.268, 24.248], [9.203, 6.022, 23.142], [1.195, 7.016, 18.444], [8.088, 7.77, 22.856], [7.765, 2.52, 24.668], [7.762, 9.52, 24.665], [6.826, 7.852, 19.106], [5.385, 7.846, 20.548], [10.133, 7.361, 15.115], [2.839, 0.758, 22.845], [10.571, 6.016, 24.615], [6.733, 9.864, 20.574], [9.201, 2.523, 23.137], [3.956, 9.509, 23.143], [1.447, 5.804, 20.596], [10.21, 7.633, 17.1], [4.146, 10.09, 17.005], [10.614, 4.27, 22.652], [2.843, 7.757, 22.852], [8.087, 4.275, 22.858], [2.839, 4.258, 22.847], [1.453, 2.503, 20.47], [10.573, 2.518, 24.609], [6.618, 7.766, 24.251], [3.955, 2.51, 23.138], [2.81, 2.478, 18.848], [2.365, 7.31, 13.324], [8.365, 6.506, 17.323], [4.813, 1.383, 12.37], [5.21, 4.232, 17.121], [3.614, 6.821, 14.404], [5.22, 6.922, 13.561], [6.222, 5.074, 15.551], [3.744, 0.705, 19.284], [3.674, 4.178, 19.477], [5.794, -0.045, 16.573], [3.312, 5.251, 14.877], [6.454, 5.348, 13.468], [1.522, 6.309, 11.536], [5.198, 3.87, 13.234], [6.677, 5.999, 20.944], [6.446, 9.064, 15.913], [10.127, 4.86, 16.415], [1.204, 3.005, 15.588], [9.104, 4.293, 19.137], [1.335, 3.87, 18.196], [1.48, 2.365, 13.139], [5.877, 1.157, 15.415], [10.57, 0.355, 16.964], [8.34, 5.672, 14.256], [8.16, 4.927, 16.19], [3.834, 7.938, 19.066]]}, "run_times": ["melt and quench of 2 cells with the learned potential PET-MAD, 64 runs (171 atoms): 4,347 to 7,940 s each on 4 vCPUs (AMD EPYC).", "r²SCAN relaxation, 126 runs (171 atoms): 133 to 1,594 s each on 16 vCPUs (AMD EPYC, Intel Xeon).", "HSE06 single point, 4 runs (171 atoms): 742 to 1,314 s each on 16 vCPUs (AMD EPYC)."]}